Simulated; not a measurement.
{"formula": "Ca5Zr3F22", "space_group": "P2_12_12", "property": "infrared spectrum", "method": {"name": "r²SCAN, from the harmonic vibrations at Γ and the Born charges", "program": "dft", "known_error": "In our tests of r²SCAN on 200 measured infrared and Raman lines of 41 crystals, half of the frequencies were within 1.6% and nine in ten within 7%, soft ones worst, but no intensity was compared with a measurement."}, "notes": ["By symmetry, the optical modes are 43A, seen in Raman spectra alone; and 42B1 + 46B2 + 46B3, seen in both Raman and infrared spectra.", "Only a few kinds of bond are examined in naming a mode's motion, so it may also stretch others.", "The lines are at their harmonic, transverse frequencies. Stability away from Γ wasn't calculated. Intensities are areas, averaged over directions and for a mole of the formula as it's written. A relative one has the largest as 100, and is null where symmetry forbids the line. Brackets give the direction of the field that is absorbed. Only the main shares of the kinetic energy are given.", "The remaining notes are on the crystal's structure and ground state.", "The gap of a halide in r²SCAN is typically 25 to 35% too narrow, by our tests."], "caution": "Some of these results are doubtful; see the notes after them.", "values": {"infrared_active_lines": 134, "strongest_line_cm-1": 450, "its_intensity_km_per_mol": 605, "total_intensity_km_per_mol": 10429, "highest_polar_longitudinal_frequency_cm-1": 604, "lines": [{"frequency_cm-1": 59, "symmetry": "B3 (∥ a)", "relative_intensity": 2, "raman_active": true, "kinetic_energy": "F 81%"}, {"frequency_cm-1": 69, "symmetry": "B3 (∥ a)", "relative_intensity": 19, "raman_active": true, "kinetic_energy": "F 62%, Ca 26%"}, {"frequency_cm-1": 70, "symmetry": "B2 (∥ b)", "relative_intensity": 1, "raman_active": true, "kinetic_energy": "F 71%, Zr 17%"}, {"frequency_cm-1": 77, "symmetry": "B3 (∥ a)", "relative_intensity": 4, "raman_active": true, "kinetic_energy": "F 43%, Zr 33%, Ca 25%"}, {"frequency_cm-1": 77, "symmetry": "B2 (∥ b)", "relative_intensity": 0, "raman_active": true, "kinetic_energy": "F 64%, Ca 30%"}, {"frequency_cm-1": 78, "symmetry": "A", "relative_intensity": null, "raman_active": true, "kinetic_energy": "F 62%, Ca 36%"}, {"frequency_cm-1": 87, "symmetry": "B2 (∥ b)", "relative_intensity": 0, "raman_active": true, "kinetic_energy": "F 66%, Zr 20%"}, {"frequency_cm-1": 93, "symmetry": "B3 (∥ a)", "relative_intensity": 0, "raman_active": true, "kinetic_energy": "F 76%, Ca 23%"}, {"frequency_cm-1": 95, "symmetry": "B1 (∥ c)", "relative_intensity": 4, "raman_active": true, "kinetic_energy": "F 79%"}, {"frequency_cm-1": 96, "symmetry": "A", "relative_intensity": null, "raman_active": true, "kinetic_energy": "F 76%"}, {"frequency_cm-1": 102, "symmetry": "B1 (∥ c)", "relative_intensity": 7, "raman_active": true, "kinetic_energy": "F 65%, Ca 26%"}, {"frequency_cm-1": 105, "symmetry": "B2 (∥ b)", "relative_intensity": 1, "raman_active": true, "kinetic_energy": "F 70%, Zr 19%"}, {"frequency_cm-1": 105, "symmetry": "A", "relative_intensity": null, "raman_active": true, "kinetic_energy": "F 41%, Ca 36%, Zr 24%"}, {"frequency_cm-1": 112, "symmetry": "A", "relative_intensity": null, "raman_active": true, "kinetic_energy": "F 49%, Ca 29%, Zr 23%"}, {"frequency_cm-1": 112, "symmetry": "B1 (∥ c)", "relative_intensity": 0, "raman_active": true, "kinetic_energy": "F 52%, Ca 33%"}, {"frequency_cm-1": 118, "symmetry": "B2 (∥ b)", "relative_intensity": 5, "raman_active": true, "kinetic_energy": "F 53%, Ca 28%, Zr 19%"}, {"frequency_cm-1": 121, "symmetry": "B2 (∥ b)", "relative_intensity": 0, "raman_active": true, "kinetic_energy": "F 76%"}, {"frequency_cm-1": 124, "symmetry": "A", "relative_intensity": null, "raman_active": true, "kinetic_energy": "F 57%, Zr 23%, Ca 20%"}, {"frequency_cm-1": 125, "symmetry": "B3 (∥ a)", "relative_intensity": 3, "raman_active": true, "kinetic_energy": "F 76%, Zr 18%"}, {"frequency_cm-1": 128, "symmetry": "B2 (∥ b)", "relative_intensity": 0, "raman_active": true, "kinetic_energy": "Ca 48%, F 41%"}, {"frequency_cm-1": 133, "symmetry": "A", "relative_intensity": null, "raman_active": true, "kinetic_energy": "F 62%, Zr 23%, Ca 15%"}, {"frequency_cm-1": 134, "symmetry": "B1 (∥ c)", "relative_intensity": 2, "raman_active": true, "kinetic_energy": "F 56%, Ca 24%, Zr 20%"}, {"frequency_cm-1": 136, "symmetry": "B2 (∥ b)", "relative_intensity": 1, "raman_active": true, "kinetic_energy": "F 60%, Ca 35%"}, {"frequency_cm-1": 136, "symmetry": "B3 (∥ a)", "relative_intensity": 0, "raman_active": true, "kinetic_energy": "F 58%, Ca 24%, Zr 18%"}, {"frequency_cm-1": 138, "symmetry": "B2 (∥ b)", "relative_intensity": 1, "raman_active": true, "kinetic_energy": "Ca 49%, F 37%"}, {"frequency_cm-1": 139, "symmetry": "B3 (∥ a)", "relative_intensity": 3, "raman_active": true, "kinetic_energy": "Ca 49%, F 44%"}, {"frequency_cm-1": 141, "symmetry": "B1 (∥ c)", "relative_intensity": 2, "raman_active": true, "kinetic_energy": "F 48%, Ca 30%, Zr 22%"}, {"frequency_cm-1": 145, "symmetry": "A", "relative_intensity": null, "raman_active": true, "kinetic_energy": "F 62%, Zr 22%, Ca 17%"}, {"frequency_cm-1": 148, "symmetry": "B2 (∥ b)", "relative_intensity": 0, "raman_active": true, "kinetic_energy": "F 62%, Zr 25%"}, {"frequency_cm-1": 149, "symmetry": "B3 (∥ a)", "relative_intensity": 9, "raman_active": true, "kinetic_energy": "F 51%, Ca 44%"}, {"frequency_cm-1": 149, "symmetry": "B1 (∥ c)", "relative_intensity": 21, "raman_active": true, "kinetic_energy": "F 68%, Zr 17%"}, {"frequency_cm-1": 155, "symmetry": "B1 (∥ c)", "relative_intensity": 13, "raman_active": true, "kinetic_energy": "F 73%"}, {"frequency_cm-1": 156, "symmetry": "A", "relative_intensity": null, "raman_active": true, "kinetic_energy": "F 58%, Ca 29%"}, {"frequency_cm-1": 159, "symmetry": "B3 (∥ a)", "relative_intensity": 3, "raman_active": true, "kinetic_energy": "F 50%, Ca 36%"}, {"frequency_cm-1": 160, "symmetry": "B3 (∥ a)", "relative_intensity": 18, "raman_active": true, "kinetic_energy": "F 49%, Ca 38%"}, {"frequency_cm-1": 161, "symmetry": "A", "relative_intensity": null, "raman_active": true, "kinetic_energy": "F 59%, Ca 21%, Zr 20%"}, {"frequency_cm-1": 163, "symmetry": "A", "relative_intensity": null, "raman_active": true, "kinetic_energy": "F 75%, Ca 23%"}, {"frequency_cm-1": 163, "symmetry": "B1 (∥ c)", "relative_intensity": 1, "raman_active": true, "kinetic_energy": "F 54%, Ca 29%, Zr 18%"}, {"frequency_cm-1": 166, "symmetry": "B2 (∥ b)", "relative_intensity": 13, "raman_active": true, "kinetic_energy": "F 72%, Ca 23%"}, {"frequency_cm-1": 172, "symmetry": "B3 (∥ a)", "relative_intensity": 11, "raman_active": true, "kinetic_energy": "F 41%, Ca 37%, Zr 22%"}, {"frequency_cm-1": 175, "symmetry": "A", "relative_intensity": null, "raman_active": true, "kinetic_energy": "Ca 59%, F 23%, Zr 18%"}, {"frequency_cm-1": 178, "symmetry": "B2 (∥ b)", "relative_intensity": 11, "raman_active": true, "kinetic_energy": "F 62%, Ca 24%"}, {"frequency_cm-1": 178, "symmetry": "B3 (∥ a)", "relative_intensity": 4, "raman_active": true, "kinetic_energy": "Ca 50%, F 39%"}, {"frequency_cm-1": 179, "symmetry": "B2 (∥ b)", "relative_intensity": 30, "raman_active": true, "kinetic_energy": "Ca 49%, F 45%"}, {"frequency_cm-1": 180, "symmetry": "A", "relative_intensity": null, "raman_active": true, "kinetic_energy": "Ca 50%, F 45%"}, {"frequency_cm-1": 183, "symmetry": "B1 (∥ c)", "relative_intensity": 56, "raman_active": true, "kinetic_energy": "F 64%, Ca 32%"}, {"frequency_cm-1": 185, "symmetry": "B3 (∥ a)", "relative_intensity": 31, "raman_active": true, "kinetic_energy": "F 66%, Ca 28%"}, {"frequency_cm-1": 188, "symmetry": "B1 (∥ c)", "relative_intensity": 10, "raman_active": true, "kinetic_energy": "F 70%, Ca 23%"}, {"frequency_cm-1": 189, "symmetry": "B3 (∥ a)", "relative_intensity": 3, "raman_active": true, "kinetic_energy": "F 48%, Ca 32%, Zr 20%"}, {"frequency_cm-1": 191, "symmetry": "B1 (∥ c)", "relative_intensity": 6, "raman_active": true, "kinetic_energy": "F 67%, Ca 25%"}, {"frequency_cm-1": 192, "symmetry": "A", "relative_intensity": null, "raman_active": true, "kinetic_energy": "F 69%, Ca 21%"}, {"frequency_cm-1": 192, "symmetry": "B2 (∥ b)", "relative_intensity": 1, "raman_active": true, "kinetic_energy": "F 46%, Ca 32%, Zr 22%"}, {"frequency_cm-1": 193, "symmetry": "A", "relative_intensity": null, "raman_active": true, "kinetic_energy": "F 88%"}, {"frequency_cm-1": 195, "symmetry": "B3 (∥ a)", "relative_intensity": 1, "raman_active": true, "kinetic_energy": "F 82%"}, {"frequency_cm-1": 196, "symmetry": "B1 (∥ c)", "relative_intensity": 0, "raman_active": true, "kinetic_energy": "F 59%, Ca 36%"}, {"frequency_cm-1": 200, "symmetry": "B1 (∥ c)", "relative_intensity": 43, "raman_active": true, "kinetic_energy": "F 83%, Ca 15%"}, {"frequency_cm-1": 200, "symmetry": "B3 (∥ a)", "relative_intensity": 1, "raman_active": true, "kinetic_energy": "F 75%, Ca 17%"}, {"frequency_cm-1": 204, "symmetry": "A", "relative_intensity": null, "raman_active": true, "kinetic_energy": "F 80%"}, {"frequency_cm-1": 206, "symmetry": "B2 (∥ b)", "relative_intensity": 1, "raman_active": true, "kinetic_energy": "F 62%, Ca 33%"}, {"frequency_cm-1": 208, "symmetry": "B1 (∥ c)", "relative_intensity": 20, "raman_active": true, "kinetic_energy": "Ca 53%, F 46%"}, {"frequency_cm-1": 209, "symmetry": "B2 (∥ b)", "relative_intensity": 32, "raman_active": true, "kinetic_energy": "F 61%, Ca 30%"}, {"frequency_cm-1": 212, "symmetry": "B3 (∥ a)", "relative_intensity": 2, "raman_active": true, "kinetic_energy": "F 48%, Ca 45%"}, {"frequency_cm-1": 213, "symmetry": "A", "relative_intensity": null, "raman_active": true, "kinetic_energy": "F 71%, Ca 24%"}, {"frequency_cm-1": 216, "symmetry": "B2 (∥ b)", "relative_intensity": 32, "raman_active": true, "kinetic_energy": "F 73%, Ca 22%"}, {"frequency_cm-1": 218, "symmetry": "B2 (∥ b)", "relative_intensity": 6, "raman_active": true, "kinetic_energy": "F 73%, Ca 22%"}, {"frequency_cm-1": 220, "symmetry": "B3 (∥ a)", "relative_intensity": 0, "raman_active": true, "kinetic_energy": "F 62%, Ca 34%"}, {"frequency_cm-1": 225, "symmetry": "B1 (∥ c)", "relative_intensity": 1, "raman_active": true, "kinetic_energy": "F 89%"}, {"frequency_cm-1": 227, "symmetry": "B3 (∥ a)", "relative_intensity": 5, "raman_active": true, "kinetic_energy": "F 55%, Ca 38%"}, {"frequency_cm-1": 228, "symmetry": "A", "relative_intensity": null, "raman_active": true, "kinetic_energy": "F 78%"}, {"frequency_cm-1": 228, "symmetry": "B1 (∥ c)", "relative_intensity": 0, "raman_active": true, "kinetic_energy": "F 70%, Ca 27%"}, {"frequency_cm-1": 230, "symmetry": "B2 (∥ b)", "relative_intensity": 49, "raman_active": true, "kinetic_energy": "F 58%, Ca 41%"}, {"frequency_cm-1": 233, "symmetry": "B3 (∥ a)", "relative_intensity": 52, "raman_active": true, "kinetic_energy": "F 67%, Ca 29%"}, {"frequency_cm-1": 235, "symmetry": "A", "relative_intensity": null, "raman_active": true, "kinetic_energy": "F 57%, Ca 41%"}, {"frequency_cm-1": 241, "symmetry": "B2 (∥ b)", "relative_intensity": 7, "raman_active": true, "kinetic_energy": "F 48%, Ca 46%"}, {"frequency_cm-1": 242, "symmetry": "B3 (∥ a)", "relative_intensity": 14, "raman_active": true, "kinetic_energy": "F 53%, Ca 35%"}, {"frequency_cm-1": 246, "symmetry": "B2 (∥ b)", "relative_intensity": 3, "raman_active": true, "kinetic_energy": "Ca 58%, F 38%"}, {"frequency_cm-1": 247, "symmetry": "B1 (∥ c)", "relative_intensity": 4, "raman_active": true, "kinetic_energy": "F 71%, Ca 19%"}, {"frequency_cm-1": 253, "symmetry": "B2 (∥ b)", "relative_intensity": 37, "raman_active": true, "kinetic_energy": "F 73%, Zr 18%"}, {"frequency_cm-1": 254, "symmetry": "B3 (∥ a)", "relative_intensity": 12, "raman_active": true, "kinetic_energy": "F 69%, Ca 19%"}, {"frequency_cm-1": 254, "symmetry": "B1 (∥ c)", "relative_intensity": 4, "raman_active": true, "kinetic_energy": "F 42%, Ca 37%, Zr 21%"}, {"frequency_cm-1": 255, "symmetry": "A", "relative_intensity": null, "raman_active": true, "kinetic_energy": "F 67%, Ca 19%"}, {"frequency_cm-1": 256, "symmetry": "A", "relative_intensity": null, "raman_active": true, "kinetic_energy": "F 79%"}, {"frequency_cm-1": 259, "symmetry": "B1 (∥ c)", "relative_intensity": 5, "raman_active": true, "kinetic_energy": "F 52%, Ca 42%"}, {"frequency_cm-1": 261, "symmetry": "B2 (∥ b)", "relative_intensity": 1, "raman_active": true, "kinetic_energy": "F 74%, Ca 22%"}, {"frequency_cm-1": 267, "symmetry": "B3 (∥ a)", "relative_intensity": 10, "raman_active": true, "kinetic_energy": "F 78%, Ca 17%"}, {"frequency_cm-1": 268, "symmetry": "A", "relative_intensity": null, "raman_active": true, "kinetic_energy": "F 84%"}, {"frequency_cm-1": 270, "symmetry": "B3 (∥ a)", "relative_intensity": 13, "raman_active": true, "kinetic_energy": "F 73%, Ca 15%"}, {"frequency_cm-1": 275, "symmetry": "B2 (∥ b)", "relative_intensity": 5, "raman_active": true, "kinetic_energy": "F 66%, Ca 26%"}, {"frequency_cm-1": 276, "symmetry": "B1 (∥ c)", "relative_intensity": 41, "raman_active": true, "kinetic_energy": "F 82%"}, {"frequency_cm-1": 277, "symmetry": "B3 (∥ a)", "relative_intensity": 38, "raman_active": true, "kinetic_energy": "F 88%"}, {"frequency_cm-1": 278, "symmetry": "A", "relative_intensity": null, "raman_active": true, "kinetic_energy": "F 93%"}, {"frequency_cm-1": 282, "symmetry": "B3 (∥ a)", "relative_intensity": 22, "raman_active": true, "kinetic_energy": "F 76%, Ca 17%"}, {"frequency_cm-1": 285, "symmetry": "B2 (∥ b)", "relative_intensity": 22, "raman_active": true, "kinetic_energy": "F 69%, Ca 16%"}, {"frequency_cm-1": 288, "symmetry": "B1 (∥ c)", "relative_intensity": 0, "raman_active": true, "kinetic_energy": "F 86%"}, {"frequency_cm-1": 289, "symmetry": "A", "relative_intensity": null, "raman_active": true, "kinetic_energy": "F 92%"}, {"frequency_cm-1": 290, "symmetry": "B1 (∥ c)", "relative_intensity": 2, "raman_active": true, "kinetic_energy": "F 77%, Zr 16%"}, {"frequency_cm-1": 291, "symmetry": "B2 (∥ b)", "relative_intensity": 0, "raman_active": true, "kinetic_energy": "F 57%, Ca 40%"}, {"frequency_cm-1": 299, "symmetry": "A", "relative_intensity": null, "raman_active": true, "kinetic_energy": "F 97%"}, {"frequency_cm-1": 301, "symmetry": "B2 (∥ b)", "relative_intensity": 0, "raman_active": true, "kinetic_energy": "F 83%"}, {"frequency_cm-1": 302, "symmetry": "B1 (∥ c)", "relative_intensity": 53, "raman_active": true, "kinetic_energy": "F 84%"}, {"frequency_cm-1": 304, "symmetry": "B2 (∥ b)", "relative_intensity": 0, "raman_active": true, "kinetic_energy": "F 69%, Zr 24%"}, {"frequency_cm-1": 305, "symmetry": "B3 (∥ a)", "relative_intensity": 49, "raman_active": true, "kinetic_energy": "F 86%"}, {"frequency_cm-1": 309, "symmetry": "A", "relative_intensity": null, "raman_active": true, "kinetic_energy": "F 88%"}, {"frequency_cm-1": 312, "symmetry": "B3 (∥ a)", "relative_intensity": 16, "raman_active": true, "kinetic_energy": "F 72%, Zr 16%"}, {"frequency_cm-1": 313, "symmetry": "B3 (∥ a)", "relative_intensity": 17, "raman_active": true, "kinetic_energy": "F 75%, Ca 22%"}, {"frequency_cm-1": 314, "symmetry": "B1 (∥ c)", "relative_intensity": 0, "raman_active": true, "kinetic_energy": "F 97%"}, {"frequency_cm-1": 315, "symmetry": "A", "relative_intensity": null, "raman_active": true, "kinetic_energy": "F 96%"}, {"frequency_cm-1": 318, "symmetry": "B1 (∥ c)", "relative_intensity": 1, "raman_active": true, "kinetic_energy": "F 88%"}, {"frequency_cm-1": 318, "symmetry": "B2 (∥ b)", "relative_intensity": 6, "raman_active": true, "kinetic_energy": "F 70%, Ca 26%"}, {"frequency_cm-1": 323, "symmetry": "B1 (∥ c)", "relative_intensity": 4, "raman_active": true, "kinetic_energy": "F 92%"}, {"frequency_cm-1": 324, "symmetry": "A", "relative_intensity": null, "raman_active": true, "kinetic_energy": "F 91%"}, {"frequency_cm-1": 325, "symmetry": "B2 (∥ b)", "relative_intensity": 0, "raman_active": true, "kinetic_energy": "F 74%, Ca 16%"}, {"frequency_cm-1": 329, "symmetry": "B3 (∥ a)", "relative_intensity": 2, "raman_active": true, "kinetic_energy": "F 74%, Ca 17%"}, {"frequency_cm-1": 331, "symmetry": "A", "relative_intensity": null, "raman_active": true, "kinetic_energy": "F 86%"}, {"frequency_cm-1": 333, "symmetry": "B2 (∥ b)", "relative_intensity": 48, "raman_active": true, "kinetic_energy": "F 84%"}, {"frequency_cm-1": 333, "symmetry": "B1 (∥ c)", "relative_intensity": 5, "raman_active": true, "kinetic_energy": "F 81%, Zr 17%"}, {"frequency_cm-1": 335, "symmetry": "B3 (∥ a)", "relative_intensity": 12, "raman_active": true, "kinetic_energy": "F 63%, Ca 19%, Zr 19%"}, {"frequency_cm-1": 340, "symmetry": "B2 (∥ b)", "relative_intensity": 6, "raman_active": true, "kinetic_energy": "F 87%"}, {"frequency_cm-1": 344, "symmetry": "B3 (∥ a)", "relative_intensity": 0, "raman_active": true, "kinetic_energy": "F 82%"}, {"frequency_cm-1": 344, "symmetry": "A", "relative_intensity": null, "raman_active": true, "kinetic_energy": "F 91%"}, {"frequency_cm-1": 347, "symmetry": "B3 (∥ a)", "relative_intensity": 5, "raman_active": true, "kinetic_energy": "F 70%, Ca 16%"}, {"frequency_cm-1": 349, "symmetry": "B1 (∥ c)", "relative_intensity": 23, "raman_active": true, "kinetic_energy": "F 95%"}, {"frequency_cm-1": 351, "symmetry": "B2 (∥ b)", "relative_intensity": 1, "raman_active": true, "kinetic_energy": "F 73%, Zr 17%"}, {"frequency_cm-1": 354, "symmetry": "B2 (∥ b)", "relative_intensity": 1, "raman_active": true, "kinetic_energy": "F 86%"}, {"frequency_cm-1": 354, "symmetry": "B3 (∥ a)", "relative_intensity": 4, "raman_active": true, "kinetic_energy": "F 83%"}, {"frequency_cm-1": 357, "symmetry": "A", "relative_intensity": null, "raman_active": true, "kinetic_energy": "F 79%"}, {"frequency_cm-1": 359, "symmetry": "B2 (∥ b)", "relative_intensity": 23, "raman_active": true, "kinetic_energy": "F 84%"}, {"frequency_cm-1": 360, "symmetry": "B3 (∥ a)", "relative_intensity": 0, "raman_active": true, "kinetic_energy": "F 88%"}, {"frequency_cm-1": 362, "symmetry": "B1 (∥ c)", "relative_intensity": 2, "raman_active": true, "kinetic_energy": "F 90%"}, {"frequency_cm-1": 366, "symmetry": "A", "relative_intensity": null, "raman_active": true, "kinetic_energy": "F 82%"}, {"frequency_cm-1": 367, "symmetry": "B1 (∥ c)", "relative_intensity": 17, "raman_active": true, "kinetic_energy": "F 97%"}, {"frequency_cm-1": 370, "symmetry": "B1 (∥ c)", "relative_intensity": 6, "raman_active": true, "kinetic_energy": "F 90%"}, {"frequency_cm-1": 372, "symmetry": "B3 (∥ a)", "relative_intensity": 1, "raman_active": true, "kinetic_energy": "F 86%"}, {"frequency_cm-1": 372, "symmetry": "B1 (∥ c)", "relative_intensity": 0, "raman_active": true, "kinetic_energy": "F 90%"}, {"frequency_cm-1": 375, "symmetry": "A", "relative_intensity": null, "raman_active": true, "kinetic_energy": "F 88%"}, {"frequency_cm-1": 380, "symmetry": "B2 (∥ b)", "relative_intensity": 4, "raman_active": true, "kinetic_energy": "F 79%"}, {"frequency_cm-1": 382, "symmetry": "A", "relative_intensity": null, "raman_active": true, "kinetic_energy": "F 83%"}, {"frequency_cm-1": 390, "symmetry": "B3 (∥ a)", "relative_intensity": 5, "raman_active": true, "kinetic_energy": "F 91%", "motion": "stretches Zr–F"}, {"frequency_cm-1": 393, "symmetry": "A", "relative_intensity": null, "raman_active": true, "kinetic_energy": "F 93%", "motion": "stretches Zr–F"}, {"frequency_cm-1": 394, "symmetry": "B1 (∥ c)", "relative_intensity": 41, "raman_active": true, "kinetic_energy": "F 92%", "motion": "stretches Zr–F"}, {"frequency_cm-1": 396, "symmetry": "B2 (∥ b)", "relative_intensity": 41, "raman_active": true, "kinetic_energy": "F 90%", "motion": "stretches Zr–F"}, {"frequency_cm-1": 399, "symmetry": "B2 (∥ b)", "relative_intensity": 4, "raman_active": true, "kinetic_energy": "F 96%", "motion": "stretches Zr–F"}, {"frequency_cm-1": 401, "symmetry": "B3 (∥ a)", "relative_intensity": 3, "raman_active": true, "kinetic_energy": "F 91%"}, {"frequency_cm-1": 404, "symmetry": "A", "relative_intensity": null, "raman_active": true, "kinetic_energy": "F 89%"}, {"frequency_cm-1": 409, "symmetry": "B3 (∥ a)", "relative_intensity": 12, "raman_active": true, "kinetic_energy": "F 95%", "motion": "stretches Zr–F"}, {"frequency_cm-1": 411, "symmetry": "B2 (∥ b)", "relative_intensity": 44, "raman_active": true, "kinetic_energy": "F 91%", "motion": "stretches Zr–F"}, {"frequency_cm-1": 412, "symmetry": "B1 (∥ c)", "relative_intensity": 8, "raman_active": true, "kinetic_energy": "F 93%", "motion": "stretches Zr–F"}, {"frequency_cm-1": 417, "symmetry": "A", "relative_intensity": null, "raman_active": true, "kinetic_energy": "F 97%", "motion": "stretches Zr–F"}, {"frequency_cm-1": 418, "symmetry": "B2 (∥ b)", "relative_intensity": 16, "raman_active": true, "kinetic_energy": "F 95%", "motion": "stretches Zr–F"}, {"frequency_cm-1": 421, "symmetry": "B3 (∥ a)", "relative_intensity": 14, "raman_active": true, "kinetic_energy": "F 87%", "motion": "stretches Zr–F"}, {"frequency_cm-1": 423, "symmetry": "B1 (∥ c)", "relative_intensity": 5, "raman_active": true, "kinetic_energy": "F 97%", "motion": "stretches Zr–F"}, {"frequency_cm-1": 426, "symmetry": "B2 (∥ b)", "relative_intensity": 36, "raman_active": true, "kinetic_energy": "F 88%", "motion": "stretches Zr–F"}, {"frequency_cm-1": 426, "symmetry": "B1 (∥ c)", "relative_intensity": 84, "raman_active": true, "kinetic_energy": "F 94%", "motion": "stretches Zr–F"}, {"frequency_cm-1": 432, "symmetry": "B3 (∥ a)", "relative_intensity": 16, "raman_active": true, "kinetic_energy": "F 92%", "motion": "stretches Zr–F"}, {"frequency_cm-1": 434, "symmetry": "A", "relative_intensity": null, "raman_active": true, "kinetic_energy": "F 98%", "motion": "stretches Zr–F"}, {"frequency_cm-1": 443, "symmetry": "B2 (∥ b)", "relative_intensity": 38, "raman_active": true, "kinetic_energy": "F 84%, Zr 16%", "motion": "stretches Zr–F"}, {"frequency_cm-1": 444, "symmetry": "B2 (∥ b)", "relative_intensity": 38, "raman_active": true, "kinetic_energy": "F 91%", "motion": "stretches Zr–F"}, {"frequency_cm-1": 445, "symmetry": "A", "relative_intensity": null, "raman_active": true, "kinetic_energy": "F 72%, Zr 26%", "motion": "stretches Zr–F"}, {"frequency_cm-1": 449, "symmetry": "B1 (∥ c)", "relative_intensity": 2, "raman_active": true, "kinetic_energy": "F 89%", "motion": "stretches Zr–F"}, {"frequency_cm-1": 450, "symmetry": "B3 (∥ a)", "relative_intensity": 100, "raman_active": true, "kinetic_energy": "F 79%, Zr 19%", "motion": "stretches Zr–F"}, {"frequency_cm-1": 454, "symmetry": "A", "relative_intensity": null, "raman_active": true, "kinetic_energy": "F 86%", "motion": "stretches Zr–F"}, {"frequency_cm-1": 462, "symmetry": "B3 (∥ a)", "relative_intensity": 31, "raman_active": true, "kinetic_energy": "F 80%, Zr 19%", "motion": "stretches Zr–F"}, {"frequency_cm-1": 470, "symmetry": "B3 (∥ a)", "relative_intensity": 19, "raman_active": true, "kinetic_energy": "F 77%, Zr 20%", "motion": "stretches Zr–F"}, {"frequency_cm-1": 473, "symmetry": "B1 (∥ c)", "relative_intensity": 18, "raman_active": true, "kinetic_energy": "F 81%, Zr 17%", "motion": "stretches Zr–F"}, {"frequency_cm-1": 477, "symmetry": "A", "relative_intensity": null, "raman_active": true, "kinetic_energy": "F 82%, Zr 16%", "motion": "stretches Zr–F"}, {"frequency_cm-1": 477, "symmetry": "B2 (∥ b)", "relative_intensity": 0, "raman_active": true, "kinetic_energy": "F 79%, Zr 19%", "motion": "stretches Zr–F"}, {"frequency_cm-1": 479, "symmetry": "B1 (∥ c)", "relative_intensity": 14, "raman_active": true, "kinetic_energy": "F 88%", "motion": "stretches Zr–F"}, {"frequency_cm-1": 481, "symmetry": "B2 (∥ b)", "relative_intensity": 0, "raman_active": true, "kinetic_energy": "F 79%, Zr 19%", "motion": "stretches Zr–F"}, {"frequency_cm-1": 497, "symmetry": "B3 (∥ a)", "relative_intensity": 15, "raman_active": true, "kinetic_energy": "F 82%", "motion": "stretches Zr–F"}, {"frequency_cm-1": 510, "symmetry": "A", "relative_intensity": null, "raman_active": true, "kinetic_energy": "F 84%", "motion": "stretches Zr–F"}, {"frequency_cm-1": 533, "symmetry": "B1 (∥ c)", "relative_intensity": 0, "raman_active": true, "kinetic_energy": "F 75%, Zr 22%", "motion": "stretches Zr–F"}, {"frequency_cm-1": 548, "symmetry": "A", "relative_intensity": null, "raman_active": true, "kinetic_energy": "F 91%", "motion": "stretches Zr–F"}, {"frequency_cm-1": 562, "symmetry": "B2 (∥ b)", "relative_intensity": 4, "raman_active": true, "kinetic_energy": "F 96%", "motion": "stretches Zr–F"}, {"frequency_cm-1": 567, "symmetry": "B1 (∥ c)", "relative_intensity": 3, "raman_active": true, "kinetic_energy": "F 92%", "motion": "stretches Zr–F"}, {"frequency_cm-1": 571, "symmetry": "B3 (∥ a)", "relative_intensity": 0, "raman_active": true, "kinetic_energy": "F 93%", "motion": "stretches Zr–F"}, {"frequency_cm-1": 586, "symmetry": "B1 (∥ c)", "relative_intensity": 14, "raman_active": true, "kinetic_energy": "F 94%", "motion": "stretches Zr–F"}, {"frequency_cm-1": 589, "symmetry": "A", "relative_intensity": null, "raman_active": true, "kinetic_energy": "F 98%", "motion": "stretches Zr–F"}]}, "structure": {"cell": {"a": 7.387, "b": 9.993, "c": 9.893}, "sites": [["Ca", "2a", 0, 0, 0.0183], ["Ca", "2a", 0, 0, 0.4621], ["Ca", "2b", 0, 0.5, 0.9409], ["Ca", "4c", 0.2366, 0.2885, 0.2475], ["Zr", "2b", 0, 0.5, 0.5392], ["Zr", "4c", 0.2475, 0.2123, 0.7772], ["F", "4c", 0.0037, 0.1971, 0.8788], ["F", "4c", 0.0167, 0.6552, 0.1204], ["F", "4c", 0.0574, 0.8506, 0.2904], ["F", "4c", 0.0647, 0.1528, 0.6291], ["F", "4c", 0.0818, 0.6165, 0.3709], ["F", "4c", 0.0887, 0.3905, 0.7139], ["F", "4c", 0.2166, 0.0093, 0.8296], ["F", "4c", 0.2215, 0.6111, 0.605], ["F", "4c", 0.2254, 0.3939, 0.4684], ["F", "4c", 0.2385, 0.1127, 0.1053], ["F", "4c", 0.2409, 0.8515, 0.0671]], "relaxed_in": "r²SCAN", "starting_structure": "a measured one from the Crystallography Open Database"}, "ground_state": {"method": "r²SCAN", "program": "dft", "energy_above_hull_meV_per_atom": 0, "magnetic_order": "none"}, "notes_on_the_results": {"notes": ["The second strongest line, at 426 cm⁻¹, is 84% as strong as the strongest, so a small error could make them change places.", "The Born charges, as means over directions and each element's atoms, are 2.50 for Ca, 4.77 for Zr and −1.22 for F. A line's dipole needn't follow from the mean Born charges, since their principal values run from −2.46 to −0.63 for F."]}, "run_times": {"this_property": ["r²SCAN DFPT Γ-point phonons, permittivity and Born charges with their ground state (60 atoms, 3×3×3 k-mesh, further k-points of its own for the field's response): 12 min on 16 vCPUs (Intel Xeon)."]}}